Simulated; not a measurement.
{"step": "HfF* → Hf* + F*", "face": "HfSi(210)", "about": "Part of a network of reactions for the thermal atomic layer deposition of HfSi on itself. The slab was cut from the crystal at rev-vdW-DF2's lattice (a = 6.878, b = 3.778, c = 5.234 Å), and is 6.0 Å thick, with its lowest 42% of atoms held and Si outermost. In rev-vdW-DF2 it had the lowest surface energy of 39 endings of 9 low-index faces that aren't polar, each in its smallest cell, at chemical potentials midway between those of the film's equilibria with its two neighbouring solids. In rev-vdW-DF2's tests of this slab with Cl, CO and an adatom, a finer k-mesh than the energies' moved an energy of adsorption by up to 0.004 eV (0.2%), a wider cell (where the site was the same) by 0.009 eV (0.5%), and more held layers by 0.07 eV (4.1%), where the percentages are of those energies' mean size.", "method": "Plane-wave PAW DFT in our DFT code. rev-vdW-DF2 made the structures and vibrations, from starts that learned potentials proposed, and r²SCAN+rVV10, optB88-vdW and RPBE are single points on those structures. optB88-vdW is close kin to rev-vdW-DF2, so their agreement shows little, and RPBE has no dispersion, so it binds large fragments too weakly. A star marks what is adsorbed. Each fragment is alone in its cell on a clean face, where a film that grows is crowded and rough. Energies are electronic, with no zero-point energy unless they say so. The slab is Hf24Si24, with its lowest 20 atoms held, in a cell of 1.07 nm² by 20 Å, with a dipole correction. Its k-mesh is 2×2 shifted for structures and 3×3 for energies, which are extrapolated from a Gaussian smearing of 0.2 eV. Each energy had a search for lower electronic states. rev-vdW-DF2's also tested for a magnet, and the other methods have spin only where it found one. Wavenumbers are with the slab held still, so by the reduced mass the stretch of a bond to one of its atoms is too low, by up to about half where that atom is much the lighter. Reactants and products are each at their lowest found, and apart, from runs that aren't among those timed here. Atoms count as bonded within 1.22 times the sum of their covalent radii plus 0.1 Å, and hollows of different stacking aren't told apart.", "search": "The learned potential PET-MAD began 18 scans and 40 guesses with the bonds half made, and refined the lowest, which it also tried at 24 other places. Another learned potential climbed from 32 copies of the lowest tops. DFT tried 3 of the lowest paths, and a lower one may exist. Moves between sites and conformers are taken to be faster than the step. One calculator jumped between all these structures, which is the likely cause of any warning on its trajectory's energy.", "known_errors": ["Against 15 barriers of small molecules on Ru, Rh, Ir and NiAl, derived from measurements (three are those of functionals that match molecular beams, one of them RPBE), the mean absolute error was 0.41 eV (46% of the mean size) in rev-vdW-DF2, 0.50 (55%) in r²SCAN+rVV10, 0.35 (39%) in optB88-vdW and 0.16 (18%) in RPBE. On average rev-vdW-DF2 put the 7 from the gas 0.56 eV (77%) too low, the 5 splittings on the surface 0.29 eV (31%) too low and the 3 recombinations 0.28 eV (22%) too high. In rev-vdW-DF2, 29 differences between them of over 0.2 eV (0.87 on average) were 58% off, and 86% had the right sign. So rev-vdW-DF2 missed our pass mark (0.2 eV and 25%, with differences under 50% off and 85% right in sign). RPBE met it. Trends between faces are barely tested. No measured case had a halogen, a precursor or a large ligand, or was on Mo or a silicide.", "In all 26 whole reactions that were checked against tabulated enthalpies (of metal halides, carbonyls and RuO₄), all four methods put the way from the gaseous precursor to the film too far uphill, by a mean 1.6 to 1.9 eV a molecule (47% to 57% of the mean size). Their spread doesn't show this error, and how it's shared among the steps is unknown.", "A random 162 steps were searched again on PET-MAD alone, about three times as hard and from another seed. In rev-vdW-DF2 its top was over 0.1 eV lower (about 14% of a typical barrier) in 24, and that much higher in 11. Only 10 of the lower ones were converged saddles that lead to the products, and those were at most 0.5 eV lower.", "As a test of the program alone, VASP made r²SCAN+rVV10 single points on the same structures for 1099 steps of smaller fragments without spin. Its barriers differed from our DFT code's by a mean 0.004 eV (0.6% of their mean size), and by at most 0.03."], "outcome": "The top is a saddle that was converged on DFT's forces, with a negative curvature along its mode. DFT relaxations from its two sides gave the structures before and after it. Those could stop at 0.05 eV/Å, so either may be a shelf and no true minimum.", "top_above_the_reactants_eV": {"rev-vdW-DF2": 1.52, "r²SCAN+rVV10": 1.58, "optB88-vdW": 1.44, "RPBE": 1.61, "range": "0.17 eV, 11% of their mean size (0.14 eV without RPBE)"}, "reaction_energy_eV": {"rev-vdW-DF2": 0.95, "r²SCAN+rVV10": 1.1, "optB88-vdW": 0.92, "RPBE": 1.08, "range": "0.18 eV, 18% of their mean size (0.18 eV without RPBE)", "signs": "agree"}, "rates": {"about": "By transition-state theory, at kT/h over the highest in free energy of the top and the two sides, with no tunnelling, diffusion or count of equivalent paths. Where two fragments meet, a constant is per site, and is to be multiplied by both coverages. The adsorbate's atoms vibrate harmonically on a rigid slab, with imaginary modes and those under 50 cm⁻¹ raised to that, which understates the entropy of what is loosely bound.", "°C": [200, 300, 400], "forward": {"rev-vdW-DF2_zero_point_change_to_the_top_eV": -0.01, "rev-vdW-DF2_prefactor_over_the_top_at_300_°C_per_s": "1.1e+12", "log10_rate_constant_per_s": {"rev-vdW-DF2": [-4.0, -1.2, 0.8], "r²SCAN+rVV10": [-4.7, -1.7, 0.3], "optB88-vdW": [-3.3, -0.6, 1.3], "RPBE": [-5.0, -2.0, 0.1], "range": [1.7, 1.4, 1.2], "range_without_RPBE": [1.4, 1.1, 1.0]}}, "backward": {"rev-vdW-DF2_zero_point_change_to_the_top_eV": -0.01, "rev-vdW-DF2_prefactor_over_the_top_at_300_°C_per_s": "2.8e+12", "log10_rate_constant_per_s": {"rev-vdW-DF2": [6.5, 7.6, 8.3], "r²SCAN+rVV10": [7.4, 8.3, 8.9], "optB88-vdW": [7.0, 7.9, 8.6], "RPBE": [7.0, 7.9, 8.6], "range": [0.9, 0.7, 0.6], "range_without_RPBE": [0.9, 0.7, 0.6]}}}, "in_rev-vdW-DF2": {"apart": {"HfF*": "Hf to 4 Hf and 2 Si", "Hf*": "Hf to 4 Hf and 2 Si", "F*": "F to 1 Hf"}, "along_the_path": {"before": {"eV_against_the_top_on_the_structures_mesh": -0.65, "parting_Hf1–F2_Å": 2.01, "bonded": "Hf to 2 Hf and 2 Si; F to 1 Hf"}, "top": {"eV_against_the_top_on_the_structures_mesh": 0.0, "parting_Hf1–F2_Å": 2.92, "bonded": "Hf to 3 Hf and 3 Si; F to 1 Hf"}, "after": {"eV_against_the_top_on_the_structures_mesh": -0.2, "parting_Hf1–F2_Å": 4.03, "bonded": "Hf to 2 Hf and 3 Si; F to 1 Hf"}}, "at_the_top": {"bonds_to_the_slab_Å": {"Hf1–Hf(s)": [2.63, 3.44, 3.75], "Hf1–Si(s)": [2.73, 2.94, 3.16], "F2–Hf(s)": [1.99]}, "bader_charge_e": 0.02, "bader_charges_e": {"Hf1": 0.77, "F2": -0.76}, "work_function_eV": {"clean": 4.4, "with_it": 4.18}, "d_band_centre_of_the_bonded_atoms_when_clean_eV": 1.41, "moment_of_the_cell_μB": 0.39, "largest_move_of_a_slab_atom_Å": 0.38, "wavenumbers_cm-1": "86i 49 81 132 137 461", "structure_Å": "Hf1 0.00 0.00 1.46; F2 -1.45 -2.51 1.84; Si(s) 1.91 0.04 -0.78; Hf(s) -0.84 0.04 -1.02; Hf(s) 1.30 2.60 -0.38; Hf(s) -1.48 -3.09 -0.06; Si(s) -1.40 2.49 0.12; Si(s) 1.05 -2.08 0.04"}}, "run_times": ["a search for a fragment's poses with the learned potential PET-MAD (50 atoms): 78 s on 16 vCPUs (AMD EPYC).", "a search for a step's saddles with the learned potential PET-MAD (50 atoms): 509 s on 16 vCPUs (AMD EPYC).", "rev-vdW-DF2 search for a saddle and its ends in our DFT code, with the learned potential PET-MAD choosing the steps (50 atoms): 1,273 s on 16 vCPUs (AMD EPYC).", "rev-vdW-DF2 relaxation of a slab in our DFT code (48 atoms): 69 s on 16 vCPUs (Intel Xeon).", "rev-vdW-DF2 single point on a slab in our DFT code, with a search for lower electronic states, 3 runs (48 to 50 atoms): 19 to 604 s each on 16 vCPUs (AMD EPYC, Intel Xeon).", "r²SCAN+rVV10 single point on a slab in our DFT code, with a search for lower electronic states, 2 runs (48 to 50 atoms): 219 to 330 s each on 16 vCPUs (AMD EPYC, Intel Xeon).", "optB88-vdW single point on a slab in our DFT code, with a search for lower electronic states, 2 runs (48 to 50 atoms): 36 to 472 s each on 16 vCPUs (Intel Xeon).", "RPBE single point on a slab in our DFT code, with a search for lower electronic states, 2 runs (48 to 50 atoms): 28 to 422 s each on 16 vCPUs (AMD EPYC).", "searches for saddles and their ends with a learned potential, and not DFT (50 atoms): 10 s on one shared H100.", "rev-vdW-DF2 force constants of an adsorbate by finite differences in our DFT code (50 atoms): 273 s on 16 vCPUs (AMD EPYC)."]}